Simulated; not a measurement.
{"formula": "K7Fe4Te8", "space_group": "Cc", "property": "Bader charges", "method": {"name": "r²SCAN+rVV10, with Bader's analysis of the density", "program": "our DFT code", "known_error": "In our tests on over 100 crystals, our DFT code's and VASP's mean charges of an element differed by 0.01 e in the median, and by about 0.3 e at most, in perchlorates, where our DFT code's match a calculation with all the electrons."}, "notes": ["Sites are numbered by element in the order of the structure's list, and are given only where an element's atoms differ by 0.05 e or more.", "A Bader charge is not an oxidation state: in a salt it's usually smaller, and in an alloy it also counts how the atoms share the space.", "Our own script averages the atoms' charges, and gives any maximum of the density on a bond between two like atoms of a non-metal or metalloid to those atoms.", "The values leave out spin–orbit coupling.", "The remaining notes are on the crystal's structure and ground state.", "r²SCAN's large moments can open a gap in a chalcogenide or pnictide of Fe, Co or Ni that is really a metal, as FeSe is, though a real gap may also be over twice as wide.", "r²SCAN+rVV10 can choose the wrong magnetic order, or give one to a crystal that really has none."], "structure": {"cell": {"a": 17.15, "b": 17.162, "c": 8.659, "beta": 92.04}, "sites": [["K", "4a", 0, 0.0046, 0], ["K", "4a", 0.0043, 0.2489, 0.0226], ["K", "4a", 0.0134, 0.4835, 0.5877], ["K", "4a", 0.0212, 0.2403, 0.5088], ["K", "4a", 0.2415, 0.0096, 0.513], ["K", "4a", 0.2485, 0.4924, 0.5699], ["K", "4a", 0.2577, 0.2532, 0.5441], ["Fe", "4a", 0.2025, 0.1992, 0.9248], ["Fe", "4a", 0.2043, 0.3049, 0.137], ["Fe", "4a", 0.3095, 0.3038, 0.9291], ["Fe", "4a", 0.3222, 0.1848, 0.1711], ["Te", "4a", 0.1156, 0.1086, 0.7484], ["Te", "4a", 0.1198, 0.3881, 0.318], ["Te", "4a", 0.1631, 0.3455, 0.8487], ["Te", "4a", 0.1747, 0.1584, 0.2131], ["Te", "4a", 0.3491, 0.1554, 0.8847], ["Te", "4a", 0.3529, 0.3315, 0.2196], ["Te", "4a", 0.3979, 0.1017, 0.3578], ["Te", "4a", 0.3986, 0.3831, 0.7477]], "relaxed_in": "r²SCAN+rVV10", "starting_structure": "a calculated one from the Materials Project"}, "values": {"mean_charges_e": {"K": 0.8, "Fe": 0.58, "Te": -0.99}, "charges_of_unlike_sites_e": {"Fe1": 0.55, "Fe2": 0.56, "Fe3": 0.56, "Fe4": 0.65, "Te1": -1.21, "Te2": -1.21, "Te3": -0.87, "Te4": -0.81, "Te5": -0.78, "Te6": -0.8, "Te7": -1.01, "Te8": -1.22}, "mean_basin_volumes_Å3": {"K": 23.5, "Fe": 13.9, "Te": 52.0}}, "ground_state": {"method": "r²SCAN+rVV10", "program": "our DFT code", "energy_above_hull_meV_per_atom": 0, "magnetic_order": "ferrimagnetic"}, "notes_on_the_results": {"notes": ["The remaining notes are on the crystal's structure and ground state.", "The crystal's relaxation began in space group P4_2/nmc with 38 atoms in the primitive cell, and didn't keep that symmetry."]}, "run_times": {"this_property": ["Our DFT code, r²SCAN+rVV10 single point with Bader charges (38 atoms, 30 k-points, spin-polarised): 9.7 min on 16 vCPUs (Intel Xeon)."]}}